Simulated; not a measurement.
{"formula": "EuZn13", "space_group": "Fm-3c", "property": "electric field gradients and quadrupole couplings", "method": {"name": "r²SCAN", "program": "dft", "known_error": "In our tests on 74 crystals, none a known magnet or with a U, 83 quadrupole couplings lay typically 10% from the measured ones, but small ones can be far off, and in four salts with nearly degenerate d orbitals Fe's Mössbauer splittings were mostly 1.6 to 3 times too large."}, "notes": ["The gradients are for atoms at rest. Vzz is the tensor's principal value of largest size. A coupling is the size of eQVzz/h, for the isotope's tabulated quadrupole moment Q (Stone, IAEA, INDC(NDS)-0833, 2021). A site's number counts its element's sites in the structure's order.", "Spin–orbit coupling is left out, which can move the gradients at and beside Eu. In our tests it moved some heavy elements' by next to nothing, and Bi's in Bi₂Se₃ by over half.", "The gradients are those of the magnetic state, whose order, uneven filling of the orbitals or slight distortion can give a site a gradient or an asymmetry that the structure's symmetry forbids. Where it makes a site's atoms differ, the largest is given. An NQR line leaves out the hyperfine field of that order, which would split it.", "The remaining notes are on the crystal's structure and ground state.", "r²SCAN puts Eu's filled 4f levels too high, which narrows the gap of a compound of divalent Eu or closes it, and its volume can be 5% too small.", "r²SCAN can choose the wrong magnetic order in a metal."], "values": {"sites": {"Eu": {"Vzz_1e21_V_per_m2": 0.0}, "Zn1": {"Vzz_1e21_V_per_m2": 0.0}, "Zn2": {"Vzz_1e21_V_per_m2": -1.71, "asymmetry": 0.65, "Vzz_axis": "at 28° to its shortest bond (to Zn)", "isotope": "67Zn", "quadrupole_coupling_size_MHz": 5.04, "highest_NQR_line_MHz": 1.41}}}, "structure": {"cell": {"a": 12.045}, "sites": [["Eu", "8a", 0.25, 0.25, 0.25], ["Zn", "8b", 0, 0, 0], ["Zn", "96i", 0, 0.1202, 0.1793]], "relaxed_in": "r²SCAN", "starting_structure": "a measured one from the Crystallography Open Database"}, "ground_state": {"method": "r²SCAN", "program": "dft", "energy_above_hull_meV_per_atom": 1, "magnetic_order": "ferromagnetic"}, "run_times": {"this_property": ["r²SCAN single point with electric field gradients, 2 runs (28 atoms, spin-polarised): 40 s (5×5×5 k-mesh) and 50 s (6×6×6 k-mesh) on 16 vCPUs (AMD EPYC)."]}}